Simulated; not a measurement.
{"formula": "CsAuSiSe3", "space_group": "C2/m", "property": "Mössbauer parameters", "of": {"nucleus": "197Au"}, "method": {"name": "r²SCAN+rVV10", "program": "dft", "known_error": "Those of linear gold(I) were 11 to 38% too small, and those of square-planar gold(III) up to 1.9 mm/s off, most of all where the measured one is near zero."}, "notes": ["Spin–orbit coupling is left out, which can move the gradients at and beside Au. In our tests it moved some heavy elements' by next to nothing, and Bi's in Bi₂Se₃ by over half.", "The line was fitted to shifts from −1.47 to +2.45 mm/s, so one outside that range may be further off.", "The remaining notes are on the crystal's structure and ground state.", "The gap in r²SCAN+rVV10 is typically 20 to 30% too narrow, by our tests."], "structure": {"cell": {"a": 13.386, "b": 7.52, "c": 7.963, "beta": 110.69}, "sites": [["Cs", "4i", 0.149, 0, 0.7533], ["Au", "4g", 0, 0.2506, 0], ["Si", "4i", 0.4318, 0, 0.616], ["Se", "4i", 0.3846, 0, 0.3054], ["Se", "8j", 0.1261, 0.2427, 0.3049]], "relaxed_in": "r²SCAN+rVV10", "starting_structure": "a guess, made by putting other elements into another crystal's structure, and relaxing or resizing it with learned potentials"}, "values": {"sites": {"Au": {"isomer_shift_mm_per_s": null, "quadrupole_splitting_mm_per_s": -5.56, "Vzz_1e21_V_per_m2": -52.3, "asymmetry": 0.06, "Vzz_axis": "towards a neighbouring Se"}}}, "ground_state": {"method": "r²SCAN+rVV10", "program": "dft", "energy_above_hull_meV_per_atom": 8, "magnetic_order": "none"}, "notes_on_the_results": {"notes": ["The parameters are for atoms at rest. Velocities are for the γ ray of 77.3 keV. The splitting has the sign of eQVzz, for the ground level's tabulated quadrupole moment Q of +547 mb (Stone, IAEA, INDC(NDS)-0833, 2021).", "At Au the isomer shift comes out as +2.81 mm/s.", "By Löwdin's projections in the DFT code, Au's d orbitals hold 9.71 electrons, and dxy + dx²−y² − (dxz + dyz)/2 − dz² is +0.21, with z along the axis of Vzz. These counts move charge from anions to cations, so they compare only between sites with like neighbours, and to about 0.03 electron. A positive imbalance makes Vzz more positive, but uneven p orbitals, which aren't counted, often outweigh it.", "The isomer shift is against a source in Pt, from the density at the nucleus by a straight line that is fitted to the measured shifts of 12 sites. It misses those by nearly a fifth of their range, so the shift isn't given as a value."]}, "run_times": {"this_property": ["r²SCAN+rVV10 single point with electric field gradients (12 atoms, 100 k-points): 58 s on 4 vCPUs (Intel Xeon).", "r²SCAN+rVV10 single point (12 atoms, 100 k-points): 15 s on 16 vCPUs (Intel Xeon).", "Together these used 7.9 vCPU-minutes."]}}